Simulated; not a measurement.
{"formula": "Ba2CoAuN", "space_group": "P4/mmm", "property": "surface energy and work function", "of": {"face": "(0 0 1)", "termination": "half a plane of CoAu, with Ba2N at 1.79 Å beneath it as cut"}, "method": {"name": "r²SCAN on a slab", "program": "dft", "known_error": "In our r²SCAN tests on four faces of Fe and Ni, work functions were 0.25 to 1.0 eV too low, and Fe's mean surface energy matched measurement; other magnets' are untested."}, "notes": ["The slab was started in the crystal's magnetic order, and no other was tried at the face.", "The surface stress is rough: in our test on one face of a metal, it went from 0.8 to 1.9 N/m with the mesh and the thickness.", "The moments are sizes, for each element's outermost atoms, however deep those lie. Each is within a sphere whose radius is about 0.4 of its atom's shortest bond, so a change in that bond at the face changes the value by that alone.", "The cut leaves half of one plane on each side, and a face that ends in a whole plane can have very different values.", "The cut breaks 12.0 Ba–Au (3.39 Å), 12.0 Ba–Co (3.39 Å), 3.0 Au–Au (3.58 Å) and 3.0 Co–N (1.79 Å) bonds per nm², for the two new faces together.", "The slab is bare and stoichiometric. A learned potential (PET-OMat) chose its cut and starting positions, from which r²SCAN relaxed it. A reconstruction may have been missed, and no other thickness was tried.", "The values leave out spin–orbit coupling.", "The remaining notes are on the crystal's structure and ground state.", "r²SCAN can give a metal moments that are too large, or that the real one lacks, and can choose the wrong order."], "caution": "Some of these results are doubtful; see the notes after them.", "structure": {"cell": {"a": 5.769, "c": 3.579}, "sites": [["Ba", "2e", 0, 0.5, 0.5], ["Co", "1a", 0, 0, 0], ["Au", "1c", 0.5, 0.5, 0], ["N", "1b", 0, 0, 0.5]], "relaxed_in": "r²SCAN", "starting_structure": "a calculated one from the Alexandria database", "slab": {"atoms": 40, "thickness_A": 14.3, "surface_cell": {"a": 5.77, "b": 11.54, "gamma": 90.0}}}, "values": {"surface_energy_J_per_m2": 0.89, "work_function_eV": 3.38, "tensile_surface_stress_averaged_over_directions_N_per_m": 1.0, "outer_atoms_move_out_from_slab_middle_A": {"Co": -0.09, "Au": 0.17}, "moment_within_spheres_of_topmost_atoms_μB": {"Co": 1.77}, "their_moment_within_spheres_in_the_crystal_μB": {"Co": 1.39}}, "ground_state": {"method": "r²SCAN", "program": "dft", "energy_above_hull_meV_per_atom": 35, "magnetic_order": "antiferromagnetic"}, "notes_on_the_results": {"notes": ["Those differ slightly, which adds to the error of any difference between the runs, and can by itself fail a check.", "Another cut of this face gives 1.0 J/m², as the mean of its two sides."]}, "run_times": {"this_property": ["The learned potential PET-OMat, first guess at the structure, which DFT may not use (10 atoms): 13 s on 4 vCPUs (Intel Xeon).", "The learned potential PET-OMat, screening and relaxations of candidate slabs, 3 runs (at most 96 atoms): from 54 s (1 face) to 5.8 min (12 faces) on 16 vCPUs, summing to 7.7 min.", "r²SCAN relaxation in a fixed cell, 5 runs (spin-polarised, cell with vacuum): from 27 s (20 atoms, 42 k-points, 4 steps) to 5.0 min (40 atoms, 28 k-points, 7 steps) on 16 vCPUs, summing to 9.8 min.", "r²SCAN single point, 8 runs (spin-polarised): from 22 s (10 atoms, 960 k-points) to 2.9 min (20 atoms, 80 k-points, cell with vacuum) on 16 vCPUs, summing to 12 min.", "r²SCAN single point (30 atoms, 56 k-points, spin-polarised, cell with vacuum): 13 min on 16 vCPUs (Intel Xeon).", "Together these used 12 vCPU-hours.", "These runs were for 5 cuts of its faces together."]}}